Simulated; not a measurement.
{"property": "core-level binding energies and their shifts (XPS)", "surface": "bare monoclinic ZrO₂(-111)", "species": "HCl (hydrogen chloride), after a reaction on the surface. It is split into Cl (bonded to the surface's Zr) and H (bonded to the surface's O). Within the adsorbate 1 Cl–H bond opened.", "structure_from": "r²SCAN+rVV10 in our DFT code relaxed it, after a search with a learned potential. That search was for the whole adsorbate and met this product on the way, so other products may lie lower, and the barrier to it wasn't calculated. In that functional it lies at -2.15 eV from the clean slab and the free adsorbate.", "series": ["Core levels of the products of the adsorption of the hydrides of Si, P, S and Cl on bare monoclinic ZrO₂(-111), changing the element", "Core levels of the products of the adsorption of the hydrogen halides on bare monoclinic ZrO₂(-111), changing the halogen", "Core levels of the products of the adsorption of chlorinating gases on bare monoclinic ZrO₂(-111), changing the gas", "Core levels of the products of the adsorption of HCl on bare oxides, changing the oxide", "Core levels of the products of the adsorption of HCl on monoclinic ZrO₂(-111), changing how the surface is ended"], "slab": "The slab was cut from the bulk crystal, with 3 trilayers, of which the lowest is held. Its back is bare and relaxed. Here its cell has 72 O, 36 Zr, Cl and H in all, on 1.33 nm², which makes 0.75 of the added species per nm².", "definition": "A binding energy is the energy that takes one electron out of that atom's core shell, with the other electrons relaxed and the nuclei held, as in the main line of an X-ray photoelectron spectrum (XPS). It counts from the clean face's vacuum level, with the substrate's own lines held where they are on the clean face, as spectra are aligned in practice. A measured spectrum counts from the sample's Fermi level, and so lies several eV lower, so it's the distances between the lines here, the substrate's included, that compare with one. A shift is this line less the other, so that a positive one is a higher binding energy. Its initial-state part is the change in the depth of the shell's Kohn–Sham level without a hole, and its final-state part is the rest, which is negative where the hole is better screened. Satellites, multiplets and vibrations are left out.", "method": "Plane-wave PAW DFT in VASP 6.6.1, in r²SCAN, HSE06 and PBEsol, all on that one structure, with a cutoff of 450 eV, real-space projectors, Gaussian smearing of 0.05 eV, the Γ point, and the Coulomb kernel cut off across the vacuum. The PAW files are O, Zr_sv, Cl_GW and H. Each energy is the difference of two self-consistent total energies, with and without the hole (ΔSCF). The hole is spherical and has no spin, and the rest of the core is frozen. The runs have no spin. The electron leaves the slab. Our own classical correction turns the thin slab, with a hole in every cell, into a thick solid with one hole. It treats the hole as a charge in a layered dielectric (after Komsa and Pasquarello, Phys. Rev. Lett. 110, 095505, 2013), whose permittivity is the slab's own answer to a field in r²SCAN. With a hole the bands' fillings are held, with few or no empty bands, so VASP's warnings of too few bands and of their order are expected. The energy is minimised until a step gains under 3 meV, or for at most 16 steps (twice, if those still gain over 30), in PBEsol from the ground state's orbitals, and then in each other functional from the last one's. That aims at the state which grows out of the ground state, though where the hole pulls an empty level down, electrons can drift into it. Charges are Bader's, from critic2, and count the hole's own. They're only a rough guide to a shift, since a hole makes its atom's basin swell, and the border between two atoms of one element moves easily. So a species' gain of Bader electrons overstates what the hole draws from the slab, most of all where its atom is bonded to the surface. A bond here is a distance within about 0.4 Å of the sum of two covalent radii.", "scale": "The calculation gives only differences, so each functional is made to match one measured line of each element, which no shift depends on: Cl 2p3/2 at 207.39 eV in HCl gas (as given by Beach, 1985); Zr 3d5/2 at 178.8 eV from the Fermi level in zirconium (as given by the X-Ray Data Booklet), with HSE06 made to match r²SCAN on ZrCl4 gas instead; O 1s at 539.9 eV in H2O gas (as given by Ozaki et al., 2016). ", "known_errors": "Our lab check was on OH, water and small molecules on oxides, half of them on TiO₂. r²SCAN missed 14 measured shifts between two lines of one element in one sample by 0.30 eV on average, or 11% of their mean size (HSE06 by 0.31 eV and PBEsol by 0.29 eV), and by 1.1 at most, and had the right sign in 14 of the 14 of 0.2 eV or more. It missed 4 distances between lines of unlike elements by 0.34 eV on average, or 0.16% (HSE06 by 0.26 eV and PBEsol by 0.53 eV), and by 0.5 at most. That met our own marks. It had no case like this one, with such a species on this sort of substrate, so these values' errors may be larger. A transition metal's own line in a compound is less sure: r²SCAN missed 6 measured shifts of Ti, Cr, Fe and Co between gases by 0.45 eV on average, or 18% (HSE06 by 0.30 eV). The scale of Zr is set in a metallic crystal, and carries over to other materials less well. On such scales r²SCAN's binding energies of gases were off from measurements by -0.1 to +0.1 eV for Sn, -1.2 to -0.3 eV for Ti, -1.1 to -0.3 eV for Cr, +0.3 to +0.4 eV for Fe and +0.2 to +0.9 eV for Co (at most 0.3%), and no other element was tested. A distance between such a line and another element's has that error too, and shifts between like compounds should be surer. On the molecules by which we chose the PAW files, r²SCAN's shifts differed on average from those of all-electron PySCF, whose whole core relaxes, by 0.09 eV for Cl (3%; 7 molecules; 0.03 eV in the final-state part alone), 0.05 eV for Zr (2%; 4 molecules; 0.05 eV in the final-state part alone) and 0.03 eV for O (2%; 8 molecules; 0.05 eV in the final-state part alone). In tests on a few insulators and semiconductors, a line moved by 0.03 eV on average and 0.16 at most with the holes twice as far apart, at the same coverage (21 holes, in PBEsol); by 0.03 eV on average and 0.10 at most with a thicker slab (9 holes, in PBEsol); by 0.01 eV on average and 0.08 at most with a finer k-mesh (15 holes, in PBEsol); by 0.03 eV on average and 0.13 at most with a cutoff of 600 eV and exact projectors (9 holes, in r²SCAN). Between our thin slabs of one compound, the distance of the substrate's own lines from each other varies by up to about 0.4 eV (0.7 in SrTiO₃). No shift of a surface species from a free molecule was checked against measurements, and such a one also has the error of the face's vacuum level. The lines are for this coverage, and include the field of the species in the other cells. In three PBEsol tests outside metals, a quarter of the coverage moved a line by 0.14 to 0.37 eV, or 14 to 27% of the species' change to the vacuum level. A line also depends on its structure: bonds 0.02 Å shorter moved one molecule's Hf 4f by 0.22 eV.", "substrate": {"about": "Its own lines are of a hole on one atom near the clean slab's middle, which is only 4 Å under its outermost atoms, moved by their initial-state shifts to the mean of that element's atoms there.", "binding_energy_eV": {"Zr 3d5/2": {"r²SCAN": 186.73, "HSE06": 186.76, "PBEsol": 186.43}, "O 1s": {"r²SCAN": 535.15, "HSE06": 535.18, "PBEsol": 535.34}}, "standard_deviation_of_those_atoms'_levels_in_r²SCAN_eV": {"Zr": 0.09, "O": 0.29}, "electronic_permittivity_in_the_slab's_middle_in_r²SCAN": 4.9, "change_of_the_vacuum_level_from_the_clean_face's_in_r²SCAN_eV": 0.11}, "lines": [{"line": "Cl 2p3/2", "atom": "Cl1", "which_is": "Cl, bonded to Zr of the surface", "atoms_like_it_with_itself": 1, "bond_lengths_ang": {"surface Zr": [2.59]}, "height_over_the_clean_face's_outermost_heavy_atom_ang": 0.9, "binding_energy_eV": {"r²SCAN": 203.24, "HSE06": 203.26, "PBEsol": 203.31}, "shifts": [{"from": "free HCl's Cl bonded to H", "eV": {"r²SCAN": -4.15, "HSE06": -4.13, "PBEsol": -4.08}, "initial-state_part_in_r²SCAN_eV": -1.35, "final-state_part_in_r²SCAN_eV": -2.8}], "in_r²SCAN": {"bader_charge_without_and_with_the_hole_e": [-0.73, 0.01], "species'_gain_of_bader_electrons_with_the_hole": 0.25, "correction_for_the_hole's_images_already_included_eV": 2.37}}, {"line": "Zr 3d5/2", "atom": "Zr2", "which_is": "surface Zr bonded to 6 O, and to Cl of the species", "atoms_like_it_with_itself": 1, "bond_lengths_ang": {"O": [2.05, 2.14, 2.15, 2.18, 2.24, 2.25], "species Cl": [2.59]}, "height_over_the_clean_face's_outermost_heavy_atom_ang": -1.3, "binding_energy_eV": {"r²SCAN": 186.8, "HSE06": 186.83, "PBEsol": 186.48}, "shifts": [{"from": "the substrate's own line", "eV": {"r²SCAN": 0.07, "HSE06": 0.06, "PBEsol": 0.06}, "initial-state_part_in_r²SCAN_eV": 0.04, "final-state_part_in_r²SCAN_eV": 0.03}], "in_r²SCAN": {"bader_charge_without_and_with_the_hole_e": [2.63, 2.65], "correction_for_the_hole's_images_already_included_eV": 2.13}}, {"line": "O 1s", "atom": "O3", "which_is": "surface O bonded to H and 2 Zr", "atoms_like_it_with_itself": 1, "bond_lengths_ang": {"H": [0.96], "Zr": [2.17, 2.18]}, "height_over_the_clean_face's_outermost_heavy_atom_ang": 0.1, "binding_energy_eV": {"r²SCAN": 536.73, "HSE06": 536.75, "PBEsol": 536.76}, "shifts": [{"from": "the substrate's own line", "eV": {"r²SCAN": 1.58, "HSE06": 1.57, "PBEsol": 1.42}, "initial-state_part_in_r²SCAN_eV": 0.41, "final-state_part_in_r²SCAN_eV": 1.17}], "in_r²SCAN": {"bader_charge_without_and_with_the_hole_e": [-1.31, -0.84], "correction_for_the_hole's_images_already_included_eV": 2.26}}], "agreement_of_the_functionals": {"shifts_whose_sign_they_agree_on": 2, "shifts_whose_sign_they_disagree_on": 0, "other_shifts_within_0.1_eV_of_zero_in_one_or_more": 1, "their_mean_span": "0.08 eV, or 4% of the shifts' mean size"}, "clean_face's_top_atoms'_binding_energies_in_r²SCAN_eV": ["O bonded to 2 Zr, 0.0 Å deep: 534.21", "Zr bonded to 6 O, 1.4 Å deep: 186.75", "O bonded to 3 Zr, 0.4 Å deep: 534.88", "Zr bonded to 7 O, 1.4 Å deep: 186.50", "O bonded to 4 Zr, 2.1 Å deep: 535.05", "O bonded to 3 Zr, 0.9 Å deep: 534.73", "O bonded to 3 Zr, 2.5 Å deep: 534.99"], "structure": {"about": "In Å, with z along the outward normal. The atoms with lines are numbered, and the rest of the species and the slab's nearest atoms follow.", "cell_ang": [[11.97, 0.0, 0.0], [-4.981, 11.115, 0.0], [0.0, 0.0, 20.0]], "atoms": ["Cl1 0.00 0.00 0.00", "Zr2 -0.36 -1.23 -2.25", "O3 -1.40 2.97 -0.84", "H -1.47 2.32 -0.13", "O -2.31 -1.74 -1.85", "O 0.86 0.32 -3.08", "O 0.02 -3.25 -2.85", "Zr -3.01 3.96 -1.90", "Zr -0.21 2.13 -2.47", "O 1.67 -1.76 -1.64", "O -0.77 -1.35 -4.44", "O -1.61 0.63 -2.44", "O -1.95 3.26 -3.41", "O -1.61 5.56 -1.80", "O -4.13 2.09 -1.46", "O 1.60 2.17 -1.45", "O 0.71 4.12 -2.89", "Zr 2.71 0.20 -1.76", "Zr 0.36 -3.19 -4.95", "Zr -3.56 -0.01 -2.14", "Zr 0.53 0.24 -5.23", "Zr 2.12 -3.74 -2.10", "O 1.67 -1.61 -5.13"]}, "run_times": ["the ground state of a slab in VASP, in PBEsol and then r²SCAN and then HSE06, with its answer to a field (110 atoms): 2,161 s on 16 vCPUs (AMD EPYC).", "a core hole of a slab in VASP, in PBEsol and then r²SCAN and then HSE06, 3 runs (110 atoms): 1,377 to 1,590 s each on 16 vCPUs (AMD EPYC)."]}